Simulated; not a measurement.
{"formula": "MnNi4Pt7", "space_group": "P-1", "property": "magnetic ground state among collinear orders", "method": {"name": "r²SCAN", "program": "dft", "known_error": "On metals of V to Ni other than oxides and halides in our tests, it told rightly whether a magnet has a net moment or is an antiferromagnet in 82 of 96, made strong magnets' net moments 14% too large on average, and gave moments to 13 of 22 that have no magnetic order. Its competing phases and elements may have used any of our builds. Put on one zero, their energies agreed within 0.13 meV per atom in nine of ten, but about one magnetic run in fifty ended in another state."}, "notes": ["The moments are spins alone, and a site's is that within a sphere whose radius is about 0.4 of its atom's shortest bond.", "A label such as Ni1 counts that element's sites, in the structure's order.", "The values with spin–orbit coupling rest on a further run, with no atom moved and the spins started along c. All the others leave it out.", "Moments that are too large can reverse the polarisation's sign, as they do in iron.", "In our tests r²SCAN made most magnetic metals' net moments too large, a few by over half. A weak moment can be several times too large, and even a large one may not be real."], "caution": "Some of these results are doubtful; see the notes after them.", "structure": {"cell": {"a": 4.709, "b": 5.364, "c": 7.103, "alpha": 78.04, "beta": 71.48, "gamma": 89.36}, "sites": [["Mn", "1a", 0, 0, 0], ["Ni", "2i", 0.1665, 0.4157, 0.3347], ["Ni", "2i", 0.3426, 0.8351, 0.6637], ["Pt", "1c", 0, 0.5, 0], ["Pt", "2i", 0.168, 0.9154, 0.3424], ["Pt", "2i", 0.3222, 0.3358, 0.6628], ["Pt", "2i", 0.493, 0.7486, 0.9969]], "relaxed_in": "r²SCAN", "starting_structure": "a calculated one from the Alexandria database"}, "values": {"magnetic_order": "ferromagnetic", "kind_of_order_is_decided_in_this_method": true, "net_moment_μB_per_formula_unit": 9.92, "magnetisation_T": 0.7, "site_moments_μB": {"Mn": 3.92, "Ni1": 0.97, "Ni2": 1.01, "Pt1": 0.28, "Pt2": 0.42, "Pt3": 0.38, "Pt4": 0.25}, "spin_polarisation_at_fermi_level_percent": -55, "with_spin_orbit": {"sizes_of_spin_moments_μB": {"Mn": 3.9, "Ni": 0.95, "Pt": {"from": 0.21, "to": 0.37}}, "net_spin_moment_μB_per_formula_unit": 9.45}, "without_it_on_the_same_k_points": {"sizes_of_spin_moments_μB": {"Mn": 3.91, "Ni": 0.98, "Pt": {"from": 0.22, "to": 0.4}}, "net_spin_moment_μB_per_formula_unit": 9.71}, "list_of_orders": [{"order": "parallel spins", "energy_meV_per_magnetic_atom": 0}, {"order": "spins opposed in none of the Mn–Mn pairs at 4.71 Å, none at 5.36 Å and 1/4 at 7.10 Å", "energy_meV_per_magnetic_atom": 23}, {"order": "spins opposed in none of the Mn–Mn pairs at 4.71 Å, none at 5.36 Å and half at 7.10 Å", "energy_meV_per_magnetic_atom": 47}, {"order": "spins opposed in none of the Mn–Mn pairs at 4.71 Å, all at 5.36 Å and all at 7.10 Å", "energy_meV_per_magnetic_atom": 53}, {"order": "spins opposed in all of the Mn–Mn pairs at 4.71 Å, none at 5.36 Å and all at 7.10 Å", "energy_meV_per_magnetic_atom": 57}]}, "ground_state": {"method": "r²SCAN", "program": "dft", "energy_above_hull_meV_per_atom": 67}, "notes_on_the_results": {"notes": ["By their coarse meshes of k-points, the list's energies can be several meV off.", "The polarisation is averaged over about 0.1 eV, and is negative since it favours the minority spin.", "This is the lowest state found from ten collinear starts. The list's distances and energies, per Mn or Ni atom, are from rougher runs with fewer k-points, on the structure relaxed from parallel spins. With the two compared states relaxed and with the full k-points, the best other state of short period (spins opposed in none of the pairs at 4.71 Å, none at 5.36 Å and half at 7.10 Å) lies 48 meV per Mn or Ni atom higher. An order that turns over less often, as with two layers up and two down, or unevenly, as with one spin in four, lies closer to parallel spins, at +24 meV per Mn or Ni atom with the full k-points, but isn't counted as the best other state. The list leaves out further states, from +54 up."]}}